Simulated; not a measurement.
{"film": "amorphous Ga–Zn oxide (Ga:Zn = 5:1)", "defect": "one added H", "method": "Plane-wave PAW DFT in VASP 6.6.1, with the potentials In_d, Ga_d_GW, Zn, O and H, at 450 eV, in a periodic amorphous cell of about 72 metal atoms, made self-consistent at the one k-point (¼, ¼, ¼). Each run begins with a rough one in PBEsol, which in a charged cell gives a BRMIX warning, as it starts from neutral atoms. Every run is a single point at a structure that r²SCAN relaxed in our DFT code, in a cell that a learned potential had quenched. A defect's structure is a minimum from a search about one site. It needn't be the lowest there, nor its charge the stable one. The cell has one defect for about 100 O, and a uniform background cancels any charge. Its O are matched to the perfect film's by the least movement, which also names any vacant site, and a distance from the defect is from the nearest of that site and its H. The O K edge is the absorption of X-rays by one O's 1s electron, in the dipole approximation, as the mean of three polarisations. The cell is made self-consistent, without spin, with a whole 1s electron or half of one taken from that O and from the cell, in the meta-GGA r²SCAN or LAK. With that density held, the empty levels are found at four special k-points. A line's energy is its level, plus the cost in total energy of the whole hole in the same functional, plus one constant for each method, which puts crystalline ZnO's highest peak at 537.6 eV, the median of seven published spectra, which span 1.1 eV. Lines are Gaussians, 1 eV wide at half height, and there are no vibrations or excitations of a second electron. Everything is for 528 to 548 eV. The edge is where the cross-section first reaches 0.25 Mb, the mean energy is weighted by it, and a peak is a maximum that stands out by 3% of the highest. An initial-state shift is the depth of r²SCAN's 1s level with no hole, less the mean in the perfect cell. For that, the levels of the half of the atoms that lie furthest from the defect are aligned with the perfect cell's. The O is the hydroxyl's, or at a vacancy the one within 4 Å whose level the vacancy changes most, up or down. It's compared with the O at the same site of the perfect film. A film's spectrum would be the mean over all its O. The initial-state shifts aren't corrected for the charged defect's periodic images or background. In, Ga and Zn count as bonded to O within 2.65, 2.35 and 2.5 Å, and to H within 2.45, 2.2 and 2.25, and H to O within 1.3.", "film's_making": "The film is modelled by 8 cubic, periodic and stoichiometric cells of 174 atoms, with no surface and no hydrogen of their own. A learned potential cooled each from a melt, at 10 K/ps from 1,900 to 700 K, at no pressure. r²SCAN relaxed the cells to zero pressure, though a cube keeps a shear stress of about 1 GPa, and aged them: it put a vacancy (neutral, and +2) or a proton at each O, or a hydride beside each metal atom, relaxed, undid that and relaxed again, and kept any form that was over 0.04 eV lower with no O–O or metal–metal bond. A wider search can still find lower ones. A sputtered or ALD film isn't made so, and its structure may differ.", "known_errors": "At three sites in r²SCAN with a whole hole, a 3×3×3 mesh in place of the four k-points changed the cross-section by 1% on average, and moved the edge and peaks by at most 0.1 eV, though a faint peak can come or go. No larger cell was tried, and no second code has repeated a spectrum.", "lab_check": "Six measured peaks of crystalline β-Ga₂O₃, In₂O₃ and Mg(OH)₂ were compared with our nearest ones. On the scale that we had fixed beforehand, from the highest peaks of ZnO and MgO, r²SCAN's with a whole hole were 1.0 eV off on average, or 30% of the peaks' spacing, which misses our bar of 15%. That matched different peaks of MgO, so after seeing the spectra we set the scale here on ZnO alone. On it the miss is 0.5 eV (15%) with a whole hole in either functional, which is no fresh test. Half a hole does as well on the oxides, but gives no separate first peak in the hydroxide. The heights weren't checked, and we found no measured spectrum of a film like these or of a defect.", "series": "O K edges: added H atoms in amorphous Ga–Zn oxide (Ga:Zn = 5:1)", "cell": {"name": "cell 6, site 141", "atoms_with_no_defect": "Ga60 Zn12 O102", "side_Å": 12.78, "film's_density_g/cm³": 5.2}, "charge": "+1", "hydrogen_is": "a hydroxyl", "atoms_within_4_Å_of_the_defect_or_described_below,_by_their_numbers_in_this_cell,_xyz_in_Å": "H 174: 0.00 0.00 0.00; O 108: -0.82 -0.13 -0.57; O 74: 1.42 0.54 0.52; Ga 22: -1.09 1.51 -1.49; Ga 44: -0.83 -1.72 -1.55; Ga 14: 2.09 0.76 -1.24; O 104: 0.71 1.95 -1.64; Zn 65: 1.23 2.32 1.52; Ga 10: 2.57 -0.44 1.59; O 141: 0.53 -2.81 -1.13; O 103: -1.48 -1.71 2.20; O 105: 2.00 -0.63 -2.38; O 75: -2.21 2.37 -0.42; Ga 53: -2.78 -1.63 0.82; O 135: -2.34 -2.43 -0.79; Zn 66: 2.55 -2.26 -1.37; O 172: 1.72 -1.41 2.95; Ga 49: 0.18 -2.50 2.76; O 91: 3.27 -1.72 0.51; Ga 23: -2.23 2.69 1.38; O 171: -0.93 -1.44 -3.34; O 110: -0.44 3.41 1.55; O 149: -2.10 1.63 2.85; O 87: -2.05 1.32 -3.04; O 109: -3.85 -0.11 0.64; O 134: 1.32 1.69 3.36", "O": "atom 108", "is": "a hydroxyl's O", "neighbours_(and_how_many_O_each_metal_has)": "Ga at 1.87 Å (4 O), Ga at 1.91 Å (4 O); H at 1.009 Å", "from_the_defect_Å": 1.01, "in_the_perfect_film": "Ga at 1.81 Å (4 O), Ga at 1.83 Å (4 O), Ga at 2.23 Å (5 O)", "moved_from_there_Å": 0.35, "initial-state_shift_in_r²SCAN_eV": 1.28, "of_which_the_change_from_the_perfect_film_eV": 1.58, "absorption_in_the_perfect_film": {"cross-section_in_Mb_at_every_0.5_eV_from_528_eV": {"r²SCAN, whole hole": "0.00 0.00 0.00 0.00 0.00 0.00 0.02 0.07 0.19 0.37 0.60 0.86 1.01 1.01 0.94 0.89 0.92 0.93 0.80 0.69 0.71 0.70 0.63 0.59 0.57 0.56 0.58 0.55 0.47 0.43 0.41 0.37 0.31 0.29 0.31 0.33 0.35 0.34 0.33 0.32 0.33", "r²SCAN, half a hole": "0.00 0.00 0.00 0.00 0.00 0.00 0.02 0.06 0.15 0.27 0.46 0.69 0.84 0.92 0.98 1.05 1.11 1.03 0.86 0.88 0.96 0.90 0.83 0.77 0.75 0.79 0.79 0.69 0.63 0.58 0.52 0.45 0.38 0.36 0.38 0.42 0.41 0.39 0.39 0.38 0.38", "LAK, whole hole": "0.00 0.00 0.00 0.00 0.00 0.00 0.02 0.08 0.20 0.38 0.60 0.86 0.99 0.99 0.92 0.86 0.89 0.89 0.78 0.69 0.72 0.69 0.61 0.56 0.54 0.55 0.58 0.54 0.45 0.41 0.39 0.35 0.30 0.29 0.32 0.33 0.34 0.33 0.32 0.32 0.33"}, "peaks_in_eV_(and_Mb)": {"r²SCAN, whole hole": "534.2 (1.02), 536.3 (0.94), 538.2 (0.72)", "r²SCAN, half a hole": "536.0 (1.11), 538.0 (0.96), 540.7 (0.81), 545.6 (0.42)", "LAK, whole hole": "534.2 (1.00), 536.3 (0.90), 541.1 (0.58)"}, "edge_eV": {"r²SCAN, whole hole": 532.18, "r²SCAN, half a hole": 532.43, "LAK, whole hole": 532.15}, "mean_energy_eV": {"r²SCAN, whole hole": 538.55, "r²SCAN, half a hole": 539.01, "LAK, whole hole": 538.53}}, "absorption_with_the_defect": {"cross-section_in_Mb_at_every_0.5_eV_from_528_eV": {"r²SCAN, whole hole": "0.00 0.00 0.00 0.00 0.00 0.00 0.00 0.00 0.00 0.00 0.01 0.03 0.10 0.25 0.47 0.72 0.89 0.96 1.00 1.11 1.23 1.26 1.19 1.28 1.64 1.58 1.03 0.63 0.49 0.45 0.44 0.37 0.31 0.28 0.27 0.25 0.22 0.24 0.27 0.29 0.33", "r²SCAN, half a hole": "0.00 0.00 0.00 0.00 0.00 0.00 0.00 0.00 0.00 0.00 0.01 0.04 0.11 0.21 0.36 0.51 0.62 0.68 0.76 0.89 1.05 1.11 1.02 0.98 1.12 1.41 1.75 1.71 1.32 0.98 0.75 0.61 0.50 0.45 0.39 0.32 0.31 0.33 0.33 0.37 0.40", "LAK, whole hole": "0.00 0.00 0.00 0.00 0.00 0.00 0.00 0.00 0.00 0.00 0.01 0.03 0.09 0.23 0.45 0.70 0.90 1.00 1.02 1.08 1.16 1.19 1.16 1.23 1.59 1.58 1.04 0.62 0.47 0.44 0.42 0.36 0.30 0.27 0.27 0.26 0.23 0.24 0.27 0.29 0.32"}, "peaks_in_eV_(and_Mb)": {"r²SCAN, whole hole": "538.4 (1.26), 540.2 (1.70)", "r²SCAN, half a hole": "538.4 (1.11), 541.2 (1.80)", "LAK, whole hole": "540.2 (1.68)"}, "edge_eV": {"r²SCAN, whole hole": 534.5, "r²SCAN, half a hole": 534.64, "LAK, whole hole": 534.56}, "mean_energy_eV": {"r²SCAN, whole hole": 539.71, "r²SCAN, half a hole": 540.57, "LAK, whole hole": 539.72}}, "change_from_the_perfect_film_eV": {"edge": {"r²SCAN, whole hole": 2.33, "r²SCAN, half a hole": 2.22, "LAK, whole hole": 2.41}, "mean energy": {"r²SCAN, whole hole": 1.16, "r²SCAN, half a hole": 1.57, "LAK, whole hole": 1.2}}, "run_times": ["r²SCAN ground state, with core levels and field gradients, in VASP, 2 runs (174 to 175 atoms): 408 to 543 s each on 16 vCPUs (AMD EPYC).", "r²SCAN single point with a core hole, and its absorption at that density, in VASP, 2 runs (174 to 175 atoms): 1,531 to 1,564 s each on 16 vCPUs (AMD EPYC, Intel Xeon).", "r²SCAN single point with half a core hole, and its absorption at that density, in VASP, 2 runs (174 to 175 atoms): 1,551 to 2,157 s each on 16 vCPUs (AMD EPYC, Intel Xeon).", "LAK single point with a core hole, and its absorption at that density, in VASP, 2 runs (174 to 175 atoms): 1,606 to 2,763 s each on 16 vCPUs (AMD EPYC).", "LAK ground state, with core levels and field gradients, in VASP, 2 runs (174 to 175 atoms): 705 to 816 s each on 16 vCPUs (AMD EPYC, Intel Xeon)."]}